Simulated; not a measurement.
{"formula": "La6FeCu2", "space_group": "P2_1/c", "property": "electric field gradients and quadrupole couplings", "method": {"name": "r²SCAN", "program": "dft", "known_error": "In our tests on 74 crystals, 83 quadrupole couplings of various elements lay typically 10% from the measured ones, and within 25% four times in five, though small ones can be far off."}, "notes": ["The gradients are for atoms at rest. Vzz is the tensor's principal value of largest size. A coupling is the size of eQVzz/h, for the isotope's tabulated quadrupole moment Q (Stone, IAEA, INDC(NDS)-0833, 2021). A site's number counts its element's sites in the structure's order.", "At La1, La2, La3 and Fe, a coarser mesh of k-points may change the gradient by up to a quarter, or by 0.04 × 10²¹ V/m² where it is small.", "The remaining notes are on the crystal's structure and ground state.", "r²SCAN puts the magnetic metals Cr, Fe and Co too low in energy beside many of their compounds, so one that has been made can seem unstable, most of all where that element is among its competing phases."], "caution": "Some of these results are doubtful; see the notes after them.", "values": {"sites": {"La1": {"Vzz_1e21_V_per_m2": -7.05, "asymmetry": 0.56, "isotope": "139La", "quadrupole_coupling_size_MHz": 35.1, "highest_NQR_line_MHz": 7.28}, "La2": {"Vzz_1e21_V_per_m2": 8.66, "asymmetry": 0.47, "isotope": "139La", "quadrupole_coupling_size_MHz": 43.1, "highest_NQR_line_MHz": 9.03}, "La3": {"Vzz_1e21_V_per_m2": 7.33, "asymmetry": 0.97, "isotope": "139La", "quadrupole_coupling_size_MHz": 36.5, "highest_NQR_line_MHz": 7.03}, "Fe": {"Vzz_1e21_V_per_m2": -4.46, "asymmetry": 0.24}, "Cu": {"Vzz_1e21_V_per_m2": -2.42, "asymmetry": 0.89, "Vzz_axis": "at 78° to its shortest bond (to La)", "isotope": "63Cu", "quadrupole_coupling_size_MHz": 12.9, "highest_NQR_line_MHz": 7.23}}}, "structure": {"cell": {"a": 6.933, "b": 7.366, "c": 12.309, "beta": 121.21}, "sites": [["La", "4e", 0.1151, 0.0405, 0.2524], ["La", "4e", 0.2483, 0.7024, 0.0713], ["La", "4e", 0.3608, 0.1935, 0.0613], ["Fe", "2a", 0, 0, 0], ["Cu", "4e", 0.313, 0.0884, 0.7644]], "relaxed_in": "r²SCAN", "starting_structure": "a calculated one from the Alexandria database"}, "ground_state": {"method": "r²SCAN", "program": "dft", "energy_above_hull_meV_per_atom": 127, "magnetic_order": "none", "kind_of_order_is_decided_in_this_method": false}, "notes_on_the_results": {"notes": ["By Löwdin's projections, Cu's d orbitals hold 9.68 electrons, and dxy + dx²−y² − (dxz + dyz)/2 − dz² is −0.01, with z along the axis of Vzz. These counts move charge from anions to cations, so they compare only between sites with like neighbours, and to about 0.03 electron. A positive imbalance makes Vzz more positive, but uneven p orbitals, which aren't counted, often outweigh it.", "Where the asymmetry is near 1, Vzz's sign and axis say little."]}, "run_times": {"this_property": ["r²SCAN single point with electric field gradients, 2 runs (18 atoms): 48 s (168 k-points) and 75 s (360 k-points) on 16 vCPUs (Intel Xeon).", "r²SCAN single point (18 atoms, 168 k-points): 77 s on 16 vCPUs (Intel Xeon).", "Together these used 53 vCPU-minutes."]}}